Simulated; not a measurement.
{"step": "In–O + H₂ → In–H + H–O", "site": "one of the stack's own In–O bonds", "place": "2.0 Å into the amorphous InGaZn₄O₇ from interface 2, amorphous InGaZn₄O₇ over amorphous Al₂O₃", "stack": "amorphous Al₂O₃ on amorphous InGaZn₄O₇", "series": ["the reactions of one bond (at In19–O212, one of the stack's own In–O bonds) in a stack of amorphous Al₂O₃ on amorphous InGaZn₄O₇, by the reagent", "the step X–Y + H₂ → X–H + H–Y (X and Y are the bond's own atoms), at the bonds of one interface in a stack of amorphous Al₂O₃ on amorphous InGaZn₄O₇, at interface 2, amorphous InGaZn₄O₇ over amorphous Al₂O₃"], "model": "The clean cell has 273 atoms and is 11.0 × 11.0 Å in the plane. It repeats 14 Å of amorphous InGaZn₄O₇ and 11 Å of amorphous Al₂O₃, with no vacuum. The periodic stack has 14 Å of amorphous InGaZn₄O₇ and 11 Å of amorphous Al₂O₃, with two abrupt interfaces and no hydrogen. Both glasses were melted and quenched together, with walls to keep their cations from mixing, on the learned potential NEP89, and then annealed on the learned potential PET-MAD, while a restraint kept the layers from polarising along the normal. This one was chosen from 10 that r²SCAN relaxed, by their energies, gaps, built-in fields and odd coordinations. r²SCAN aged it by keeping whichever of 490 local disturbances lowered it, and relaxed its atoms and its period at a fixed area. The disorder of so small a cell leaves a built-in field of about 0.6 V/nm in the amorphous Al₂O₃, in r²SCAN. It is one model of many possible local structures.", "method": "Plane-wave PAW DFT in our DFT code, with waves that fade out about a cutoff of 510 eV and end at 561, the one k-point (¼, ¼, ¼) and 0.01 eV of Gaussian smearing. A model of springs sketched routes for this step, with its possible partners and the sides from which they meet. PET-MAD and another learned potential followed those, and proposed 2 routes. The meta-GGA r²SCAN took a single point at each one's top, and relaxed the ends of each, with all atoms free in a fixed lattice. It ran a climbing-image nudged elastic band of five inner images on 1 of them. The screened hybrid HSE06 then relaxed that route's ends and band again. The values in the double range-separated hybrid HISS are single points on HSE06's structures. The values in r²SCAN+rVV10 and the GGA RPBE are single points on r²SCAN's structures. The periodic images of each stage's fitted dipole are removed by this study's own model of layered dielectrics. Every functional's start, top and end were solved with a search for lower electronic states. This is one step at one site of one model, and another mechanism can be lower. The energies have no vibrations, tunnelling or temperature.", "known_errors": "Against 10 measured activation energies of H₂'s reaction with dangling bonds and of the H's loss, with zero-point terms, HSE06 was 0.35 eV off on average (16% of their size). That missed our marks, but beat predicting no change between like cases. The others' mean misses were: HISS 0.36 eV (17%), r²SCAN 0.39 eV (18%). At the Si and Ge of a channel, its barriers counted from H₂ in the gas were on average 0.33 eV too low (21%), and its energies to free an H atom 0.48 eV too high (18%). Some of the measured barriers count from H₂ dissolved in the oxide, which could move that first error by 0.1 eV (6%) either way. Those are all in Si, SiGe, SiC or SiO₂, and no other material's, passivant's or step's energy was checked. In 162 cases drawn at random, a wider search from another seed found a top over 0.1 eV lower in r²SCAN for 11, by up to 1.05 eV (65% of its barrier). In 124 cases, VASP's r²SCAN barrier on the same structures differed by 0.01 eV on average (0.9%).", "notes": ["The two paths differ in whether In20–O120 and Al191–O214 change, so some of the functionals' spread may come from that."], "conventions": "The reaction energy is the end's less the start's. Each is this route's own local minimum, with the reactants or the products side by side, and their lowest form can lie well under it. Atoms keep their numbers in the clean stack, but for added ones and the site's own H, which follow those, and z runs across the layers. Each near atom is given in one periodic image, so a bond may cross the cell's edge. An IAO charge is an atom's charge in our DFT code's intrinsic atomic orbitals.", "bonds_in_HSE06": {"broken": ["In19–O212", "In20–O120", "Zn43–O89", "Zn43–O141", "Zn58–O235", "Al191–O214", "H274–H275"], "formed": ["In19–H274", "In20–O113", "Zn43–O235", "Zn58–H274", "O130–Al145", "Al175–O214", "O212–H275"]}, "barrier_eV": {"HSE06": 0.67, "HISS": 0.64, "r²SCAN": 0.78, "r²SCAN+rVV10": 0.81, "RPBE": 0.96}, "reverse_barrier_eV": {"HSE06": 0.64, "HISS": 0.74, "r²SCAN": 0.49, "r²SCAN+rVV10": 0.48, "RPBE": 0.39}, "reaction_energy_eV": {"HSE06": 0.03, "HISS": -0.1, "r²SCAN": 0.29, "r²SCAN+rVV10": 0.33, "RPBE": 0.57}, "eV over the neutral site alone and H₂ in the gas": {"start": {"HSE06": 0.63, "HISS": 0.57, "r²SCAN": 0.52, "r²SCAN+rVV10": 0.39, "RPBE": 0.96}, "top": {"HSE06": 1.29, "HISS": 1.22, "r²SCAN": 1.3, "r²SCAN+rVV10": 1.2, "RPBE": 1.92}, "end": {"HSE06": 0.65, "HISS": 0.48, "r²SCAN": 0.81, "r²SCAN+rVV10": 0.72, "RPBE": 1.53}}, "agreement_of_the_functionals": {"spread_of_the_barrier": "0.32 eV, or 48% of HSE06's barrier", "all_give_the_reaction_energy_one_sign": false}, "paths": {"HSE06": {"distance_along_it_angstrom": [0.0, 0.92, 1.83, 2.98, 4.1, 5.02, 6.07], "uncorrected_energy_eV": [0.0, 0.08, 0.21, 0.49, 0.67, 0.12, 0.03], "lengths_angstrom": {"In19–O212": [2.29, 2.31, 2.34, 2.62, 3.18, 3.38, 3.57], "In19–H274": [3.54, 3.97, 3.44, 2.7, 2.17, 1.84, 1.87], "In20–O113": [2.87, 2.88, 2.88, 2.89, 2.86, 2.75, 2.42], "In20–O120": [2.33, 2.33, 2.33, 2.37, 2.44, 2.43, 2.71], "Zn43–O89": [2.29, 2.31, 2.29, 2.29, 2.35, 2.4, 2.94], "Zn43–O141": [2.14, 2.14, 2.13, 2.14, 2.18, 2.21, 2.59], "Zn43–O235": [2.62, 2.61, 2.65, 2.65, 2.58, 2.51, 2.06], "Zn58–O235": [2.07, 2.06, 2.05, 2.05, 2.1, 2.2, 2.72], "Zn58–H274": [2.58, 2.51, 2.27, 2.15, 2.19, 2.28, 1.81], "O130–Al145": [2.92, 2.91, 2.86, 2.55, 2.18, 2.1, 2.06], "Al175–O214": [2.83, 2.81, 2.8, 2.65, 2.42, 2.04, 1.99], "Al191–O214": [2.03, 2.03, 2.04, 2.06, 2.1, 2.25, 2.34], "O212–H275": [2.75, 2.1, 1.94, 1.8, 1.46, 0.99, 0.98], "H274–H275": [0.75, 0.74, 0.75, 0.76, 0.83, 1.32, 1.33]}}, "r²SCAN": {"distance_along_it_angstrom": [0.0, 0.88, 2.23, 3.04, 4.0, 4.91, 5.86], "uncorrected_energy_eV": [0.0, 0.08, 0.34, 0.58, 0.79, 0.37, 0.29], "lengths_angstrom": {"In19–O212": [2.27, 2.28, 2.36, 2.63, 3.1, 3.36, 3.54], "In19–H274": [3.54, 3.94, 3.07, 2.6, 2.15, 1.84, 1.88], "In20–O113": [2.84, 2.85, 2.86, 2.87, 2.85, 2.72, 2.46], "Zn43–O89": [2.28, 2.29, 2.28, 2.29, 2.33, 2.43, 2.94], "Zn43–O141": [2.14, 2.14, 2.13, 2.15, 2.18, 2.24, 2.59], "Zn43–O235": [2.62, 2.62, 2.66, 2.65, 2.59, 2.48, 2.07], "Zn58–O235": [2.06, 2.06, 2.04, 2.05, 2.09, 2.22, 2.69], "Zn58–H274": [2.59, 2.54, 2.21, 2.15, 2.18, 2.2, 1.8], "O130–Al145": [2.93, 2.92, 2.8, 2.51, 2.23, 2.1, 2.06], "Al175–O214": [2.84, 2.82, 2.77, 2.64, 2.45, 2.06, 2.01], "O212–H275": [2.75, 2.13, 1.88, 1.78, 1.41, 1.0, 0.99], "H274–H275": [0.75, 0.74, 0.75, 0.76, 0.85, 1.29, 1.32]}}}, "hydrogen's_vibrations_in_r²SCAN": {"moving_atoms_with_all_others_held": ["H274", "H275"], "harmonic_modes_per_cm": {"start": [387, 414, 579, 621, 666, 4299], "top": ["250i", 648, 775, 1233, 1267, 2717], "end": [563, 905, 1124, 1293, 1424, 3073], "H₂ in the gas": [4437]}, "zero_point_energy_to_add_eV": {"barrier": {"H": -0.02, "D": -0.014}, "top_over_H₂_in_the_gas": {"H": 0.14, "D": 0.1}, "reverse_barrier": {"H": -0.108, "D": -0.076}, "reaction_energy": {"H": 0.088, "D": 0.062}}}, "rates": {"about": "Estimates as (kT/h) exp(−barrier/kT), with any zero-point term above, and with no entropy or tunnelling. They are for atoms that already lie as at that end, so the supply of a reactant isn't in them. A barrier under 0.15 eV has none, nor has a path with no top between its ends, or an end that is held or that lies over a dip. The isotope ratio is from the harmonic partition functions of the modes above. An error of 0.1 eV is a factor of 18 at 125 °C, and of 6 at 400 °C.", "forward at 125 °C": {"log10_per_second": {"HSE06": 4.7, "HISS": 5.1, "r²SCAN": 3.3, "r²SCAN+rVV10": 2.9, "RPBE": 1.0}, "spread_in_decades": 4.1, "rate_over_that_with_D_for_every_moving_H": 1.9}, "forward at 400 °C": {"log10_per_second": {"HSE06": 8.3, "HISS": 8.5, "r²SCAN": 7.5, "r²SCAN+rVV10": 7.2, "RPBE": 6.1}, "spread_in_decades": 2.4, "rate_over_that_with_D_for_every_moving_H": 1.8}, "reverse at 125 °C": {"log10_per_second": {"HSE06": 6.2, "HISS": 4.9, "r²SCAN": 8.1, "r²SCAN+rVV10": 8.2, "RPBE": 9.3}, "spread_in_decades": 4.4, "rate_over_that_with_D_for_every_moving_H": 2.6}, "reverse at 400 °C": {"log10_per_second": {"HSE06": 9.2, "HISS": 8.4, "r²SCAN": 10.3, "r²SCAN+rVV10": 10.4, "RPBE": 11.0}, "spread_in_decades": 2.6, "rate_over_that_with_D_for_every_moving_H": 1.9}}, "electrons_in_HSE06": {"gap of amorphous InGaZn₄O₇, eV": 2.47, "start": {"iao_charges": {"H274": 0.01, "H275": -0.02, "In19": 1.16, "O212": -0.87}}, "top": {"iao_charges": {"H274": -0.13, "H275": 0.15, "In19": 1.15, "O212": -0.88}}, "end": {"iao_charges": {"H274": -0.34, "H275": 0.33, "In19": 1.04, "O212": -0.77}}}, "ends_in_HSE06": {"start": [{"atom": "H274", "bonds_angstrom": {"H275": 0.748}}, {"atom": "H275", "bonds_angstrom": {"H274": 0.748}}, {"atom": "In19", "bonds_angstrom": {"O97": 2.151, "O69": 2.172, "O120": 2.197, "O271": 2.201, "O113": 2.226, "O212": 2.29}}, {"atom": "O212", "bonds_angstrom": {"Al175": 1.774, "Ga7": 1.865, "In19": 2.29}, "bond_angles_degrees": [117.8, 118.3, 123.1]}], "end": [{"atom": "H274", "bonds_angstrom": {"Zn58": 1.811, "In19": 1.869}, "bond_angles_degrees": [109.5]}, {"atom": "H275", "bonds_angstrom": {"O212": 0.981}}, {"atom": "In19", "bonds_angstrom": {"H274": 1.869, "O120": 2.063, "O271": 2.167, "O69": 2.173, "O97": 2.181, "O113": 2.376}}, {"atom": "O212", "bonds_angstrom": {"H275": 0.981, "Ga7": 1.874, "Al175": 1.892}, "bond_angles_degrees": [94.7, 100.3, 164.6]}]}, "near_atoms_in_HSE06_angstrom": {"start": {"H275": [-1.96, 0.5, -0.55], "H274": [-1.44, 0.32, -0.05], "O212": [0.33, -0.97, -0.11], "In19": [2.07, 0.4, 0.45], "Zn58": [-0.08, 1.63, -1.81], "Ga7": [-0.58, -1.85, 1.26], "O83": [-1.46, -0.39, 2.05], "Al175": [-0.04, -1.44, -1.78], "O242": [-0.64, -0.05, -2.59], "O113": [1.86, 1.1, -1.65], "In16": [-0.22, 1.06, 2.85], "O95": [-0.66, 2.85, -0.41], "O97": [1.2, 2.08, 1.49], "O271": [1.91, -0.25, 2.55], "O69": [3.22, -1.43, 0.29], "O72": [0.76, -2.79, 2.05], "Zn25": [-3.32, 0.0, 1.35], "O68": [1.39, -2.37, -2.27], "Zn50": [-2.3, 2.91, 0.74], "O130": [-1.49, -2.46, -1.85], "Zn29": [-3.13, -1.46, -1.66], "Zn32": [2.66, -2.14, 2.05], "O205": [-3.29, 0.39, -2.27], "O80": [-1.97, -3.11, 1.23], "O67": [-3.84, 1.71, 0.3], "O235": [-1.39, 2.31, -3.26], "O120": [4.11, 1.19, 0.24], "Al189": [-4.0, 1.81, -1.49], "Zn43": [-1.43, 4.21, -1.46], "O214": [0.3, -1.64, -4.58], "O141": [-0.46, -4.93, -1.05], "Zn44": [4.96, -0.5, -0.4], "In20": [3.9, 3.05, -1.15], "Al191": [1.41, -3.22, -3.96], "Al145": [-1.31, -2.46, -4.76], "O89": [-2.79, 4.82, 0.27]}, "top, those over 0.1 Å from the start": {"H275": [0.0, 0.0, 0.0], "H274": [0.09, 0.79, 0.23], "O212": [-0.1, -1.42, -0.34], "In19": [2.23, 0.58, 0.48], "Ga7": [-0.71, -1.96, 1.26], "Al175": [-0.12, -1.55, -2.07], "In16": [-0.14, 1.05, 2.75], "O97": [1.32, 2.22, 1.53], "O69": [3.1, -1.38, 0.26], "O130": [-1.61, -2.48, -2.45], "O80": [-2.07, -3.21, 1.3], "O120": [4.25, 1.14, 0.25], "O214": [0.24, -1.63, -4.46], "Al145": [-1.39, -2.45, -4.62]}, "end, those over 0.1 Å from the start": {"H275": [-0.01, -0.68, -0.25], "H274": [0.52, 0.47, 0.18], "O212": [-0.31, -1.59, -0.47], "In19": [2.33, 0.56, 0.61], "Zn58": [0.21, 1.39, -1.34], "Ga7": [-0.76, -2.03, 1.29], "O83": [-1.4, -0.37, 1.88], "Al175": [-0.12, -1.56, -2.35], "O242": [-0.62, 0.09, -2.45], "O113": [2.19, 1.29, -1.65], "In16": [-0.09, 1.07, 2.7], "O97": [1.39, 2.26, 1.59], "O69": [3.09, -1.45, 0.26], "O68": [1.41, -2.45, -2.35], "O130": [-1.65, -2.48, -2.55], "O80": [-2.09, -3.29, 1.32], "O120": [4.35, 0.95, 0.39], "Zn43": [-1.22, 3.82, -1.85], "O214": [0.12, -1.52, -4.33], "O141": [-0.5, -4.81, -1.09], "Zn44": [5.03, -0.64, -0.42], "In20": [3.81, 3.04, -1.26], "Al191": [1.47, -3.39, -3.97], "Al145": [-1.45, -2.44, -4.6], "O89": [-2.9, 4.78, 0.36]}}, "in_a_second_code_eV": {"about": "r²SCAN single points on the same structures, over the start and uncorrected.", "VASP 6.6.1": {"top": 0.8, "end": 0.29}, "our DFT code": {"top": 0.79, "end": 0.29}}, "run_times": ["r²SCAN relaxation in our DFT code (273 atoms): 41 s on 16 vCPUs (AMD EPYC).", "r²SCAN single point with a search for lower states in our DFT code, 4 runs (273 to 275 atoms): 156 to 536 s each on 16 vCPUs (AMD EPYC, Intel Xeon).", "searches for saddles and their ends with a learned potential, and not DFT (275 atoms): 23 s on one shared H100.", "r²SCAN single point in our DFT code, 2 runs (275 atoms): 39 to 41 s each on 16 vCPUs (AMD EPYC).", "r²SCAN relaxation of a reaction's end in our DFT code, 4 runs (275 atoms): 62 to 264 s each on 16 vCPUs (AMD EPYC, Intel Xeon).", "search of the reaction's routes with the learned potential PET-MAD (275 atoms): 926 s on 16 vCPUs (AMD EPYC).", "r²SCAN elastic band in our DFT code (275 atoms): 1,664 s on 16 vCPUs (Intel Xeon).", "HSE06 relaxation in our DFT code (273 atoms): 400 s on 16 vCPUs (AMD EPYC).", "HSE06 single point with a search for lower states in our DFT code (273 atoms): 607 s on 32 vCPUs (AMD EPYC).", "HSE06 relaxation of a reaction's end in our DFT code, 2 runs (275 atoms): 15 to 30 s each on one H200.", "HSE06 elastic band in our DFT code (275 atoms): 123 s on one H200.", "HSE06 single point with a search for lower states in our DFT code, 3 runs (275 atoms): 37 s each on one H200.", "HISS single point with a search for lower states in our DFT code, 3 runs (275 atoms): 52 to 56 s each on one H200.", "HISS single point with a search for lower states in our DFT code (273 atoms): 625 s on 32 vCPUs (AMD EPYC).", "RPBE single point with a search for lower states in our DFT code, 4 runs (273 to 275 atoms): 97 to 225 s each on 16 vCPUs (AMD EPYC, Intel Xeon).", "r²SCAN+rVV10 single point with a search for lower states in our DFT code, 4 runs (273 to 275 atoms): 115 to 307 s each on 16 vCPUs (AMD EPYC, Intel Xeon).", "r²SCAN displacements of hydrogen in our DFT code, 3 runs (275 atoms): 284 to 786 s each on 16 vCPUs (AMD EPYC, Intel Xeon)."]}